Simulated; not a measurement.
{"formula": "TiPd2Pt", "space_group": "Amm2", "property": "Bader charges", "method": {"name": "r²SCAN, with Bader's analysis of the density", "program": "our DFT code", "known_error": "In our tests on over 100 crystals, our DFT code's and VASP's mean charges of an element differed by 0.01 e in the median, and by about 0.3 e at most, in perchlorates, where our DFT code's match a calculation with all the electrons."}, "notes": ["Sites are numbered by element in the order of the structure's list, and are given only where an element's atoms differ by 0.05 e or more.", "A Bader charge is not an oxidation state: in a salt it's usually smaller, and in an alloy it also counts how the atoms share the space.", "Our own script averages the atoms' charges, and gives any maximum of the density on a bond between two like atoms of a non-metal or metalloid to those atoms.", "Electrons between the atoms, as in an electride, count as an atom's unless the density has a maximum there.", "The values leave out spin–orbit coupling."], "values": {"mean_charges_e": {"Ti": 1.63, "Pd": -0.42, "Pt": -0.78}, "charges_of_unlike_sites_e": {"Pd1": -0.39, "Pd2": -0.39, "Pd3": -0.45}, "mean_basin_volumes_Å3": {"Ti": 9.3, "Pd": 15.9, "Pt": 18.3}}, "structure": {"cell": {"a": 4.48, "b": 5.544, "c": 9.57}, "sites": [["Ti", "2a", 0, 0, 0], ["Ti", "2b", 0.5, 0, 0.3288], ["Pd", "2a", 0, 0, 0.4972], ["Pd", "2b", 0.5, 0, 0.8302], ["Pd", "4d", 0, 0.2492, 0.2491], ["Pt", "4e", 0.5, 0.2494, 0.0793]], "relaxed_in": "r²SCAN", "starting_structure": "a calculated one from the Alexandria database"}, "ground_state": {"method": "r²SCAN", "program": "our DFT code", "energy_above_hull_meV_per_atom": 15, "magnetic_order": "none"}, "run_times": {"this_property": ["Our DFT code, r²SCAN single point with Bader charges (8 atoms, 756 k-points): 49 s on 4 vCPUs (AMD EPYC)."]}}